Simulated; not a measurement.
{"formula": "CdGa4As4S", "space_group": "R3m", "property": "point defect", "of": {"defect": "O on As's site", "site": ["As", "3a", 0, 0, 0.0521]}, "method": {"name": "r²SCAN supercell at one k-point, searched from several starting structures in PBEsol, corrected for its size, and set against HSE06's band edges", "program": "VASP 6.6.1, with our DFT code for the band edges and the permittivity, and pydefect 0.10.1 for the correction", "known_error": "Twenty donors' levels were 0.15 eV from measured ones on average, but the seven deeper than 0.1 eV were 0.4 off and the worst 1.4; formation energies were 0.5 eV off for Schottky and Frenkel pairs, nearly all in halides, and a like calculation of neutral oxygen vacancies was 0.8 eV off."}, "notes": ["O₂ is taken as no richer than at 1000 K and 1 bar, and all else is at 0 K.", "Only the nearest neighbours are listed, so longer bonds may be left out."], "caution": "Some of these results are doubtful; see the notes after them.", "values": {"host_band_gap_eV": 1.24, "stable_charges": [1, -1], "further_charges_may_be_stable": true, "transition_levels": [{"charges": "+1/-1", "above_valence_band_eV": 0.79, "below_conduction_band_eV": 0.45}], "formation_energy_with_fermi_level_at_valence_band_top_eV": {"+1": 1.59, "0": 2.46, "-1": 3.17}, "formation_energy_with_fermi_level_in_mid_gap_eV": 2.21, "growth_for_these_energies": {"favours_the_defect": "most", "chemical_potentials_from_elements_at_0_K_eV": {"O": -3.36, "As": -0.73}, "in_equilibrium_with": ["the phases into which the crystal would decompose, in its place", "solid CdS from the Materials Project", "solid GaO from our own calculations"]}, "capture_of_a_carrier": {"charge_before": -1, "captures": "hole", "zero_phonon_line_eV": 0.71, "relaxation_energy_eV": 0.54, "mean_phonon_energy_meV": 26, "huang_rhys_factor": null, "classical_barrier_to_nonradiative_capture_eV": 0.01, "emission_peak_if_radiative_eV": null, "emission_width_at_300_K_eV": null}}, "structure": {"cell": {"a": 4.02, "c": 49.762}, "sites": [["Cd", "3a", 0, 0, 0], ["Ga", "3a", 0, 0, 0.1997], ["Ga", "3a", 0, 0, 0.4016], ["Ga", "3a", 0, 0, 0.5984], ["Ga", "3a", 0, 0, 0.8006], ["As", "3a", 0, 0, 0.0521], ["As", "3a", 0, 0, 0.2492], ["As", "3a", 0, 0, 0.4512], ["As", "3a", 0, 0, 0.8502], ["S", "3a", 0, 0, 0.6447]], "relaxed_in": "r²SCAN", "starting_structure": "a calculated one from the Materials Project"}, "ground_state": {"method": "r²SCAN", "program": "our DFT code", "energy_above_hull_meV_per_atom": 7, "magnetic_order": "none"}, "notes_on_the_results": {"notes": ["Charges from +1 to −1 were calculated, in a supercell of 70 atoms whose images lie 10.6 Å apart. There, at one mean-value k-point, away from Γ, VASP relaxed eleven defect structures with PBEsol, and then, with r²SCAN, the best at each charge that the defect held. A relaxation stops, often at its first step in the second functional, once it is predicted to gain under 4 meV more in the first or 8 meV in the second, and that gain is counted. One that runs out of steps may have up to 50 meV left. The size correction (after Kumagai and Oba) uses a static permittivity of 12.7 to 13.0 by axis. Of three sites it is on the one that is lowest at a charge of +1, by 0.19 and 0.20 eV in PBEsol. Its other charges were started only there, and on another site its levels may differ. Of the four sites that As has, only three were calculated.", "Aligned by the mean electrostatic potential, HSE06's valence-band top lies 0.17 eV below r²SCAN's, and its conduction-band bottom 0.22 eV above r²SCAN's, whose gap is 0.85 eV with the supercell's settings. Unless it is said below, a deep level stays put while those edges move, so its depth changes by that edge's shift.", "The level (+1/−1) takes more than one electron at once, but there the charge 0 lies 0.08 eV higher, so near that a negative U isn't shown.", "At a charge of +1, it has 3 Ga at 2.13 to 2.18 Å and 1 Cd at 2.46 Å, where As had 3 Ga at 2.46 Å and 1 Cd at 2.59 Å. At a charge of −1, it has 2 Ga at 1.86 Å and 1 Cd at 2.51 Å, where As had 3 Ga at 2.46 Å and 1 Cd at 2.59 Å (of which 1 Ga is now 3.16 Å away), and lies 1.0 Å off the site, and one Cd atom has moved 1.1 Å towards the defect's site.", "These energies put the crystal 7 meV per atom above its competing phases of other formulas, which is within the functional's error, so it is taken as level with them, which narrows the chemical potentials' range or fixes them.", "At a charge of −1 the defect can capture a hole from the valence-band top, which frees 0.71 eV. The atoms then move, by 11.7 amu^½ Å in mass-weighted distance, and give 0.54 eV to phonons, so the emission peaks at 0.17 eV. Of that relaxation, 0.03 eV is the correction for the cell's size, mostly for the ions' polarisation beyond it. The motion and its forces are only those within the cell. By the forces that set off that motion, the phonons' mean energy is 26 meV, and so the Huang–Rhys factor is 21. That makes the band 0.28 eV wide at half its height in the cold, and 0.41 eV at 300 K. The two states' parabolas cross 0.01 eV up, which is the classical barrier to capture without light. Any error in HSE06's gap passes into these energies. This capture is at the level (0/−1), 0.71 eV above the valence-band top and 0.53 eV below the conduction-band bottom. That isn't among the levels above, since the state at a charge of 0 misses being stable by 0.08 eV where it comes nearest. In that state, with one unpaired electron, it has 3 Ga at 2.09 to 2.12 Å and 1 Cd at 2.46 Å, where As had 3 Ga at 2.46 Å and 1 Cd at 2.59 Å. Stiff modes rule the phonons' mean energy, and far softer ones the atoms' motion, so that Huang–Rhys factor can't be trusted. By these energies so much of what the capture frees goes to phonons that it would hardly give light, so its peak and width are only for information. In our tests in GaN, this method's emission peaks were 0.15 to 0.9 eV too low.", "These further numbers aren't settled. At a charge of 0 the search for a trapped electron found one that is bound by 0.34 eV, but only 15% of it lies on its leading atom. The distortion that traps the electron costs 0.18 eV, so that its light would peak at 0.73 eV.", "The remaining notes are on the crystal's structure and ground state.", "At its size, the gap in r²SCAN is typically 20 to 40% too narrow, by our tests, and can be under half the real one."]}, "run_times": {"this_property": ["Our DFT code, r²SCAN single point (10 atoms, 49 k-points): 11 s on 4 vCPUs (AMD EPYC).", "Our DFT code, HSE06 single point (10 atoms, 100 k-points): 47 min on 16 vCPUs (AMD EPYC).", "Our DFT code, r²SCAN single point with band energies (10 atoms, 100 k-points, bands at 4 k-points): 13 s on 4 vCPUs (AMD EPYC).", "Our DFT code, r²SCAN DFPT Γ-point phonons, permittivity and Born charges with their ground state (10 atoms, 121 k-points, 484-point k-mesh for the density and further k-points of its own for the field's response): 3.7 min on 16 vCPUs (AMD EPYC).", "pydefect, finite-size charge corrections, 17 runs: 2 to 4 s each on 4 vCPUs, summing to 42 s.", "Its runs, timed or not, include those on the perfect crystal, and any on an element, but not those behind its hull of competing phases."]}}